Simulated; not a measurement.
{"formula": "Y2Mn2O7", "space_group": "Fd-3m", "property": "lattice thermal conductivity", "of": {"temperature_K": 300}, "method": {"name": "the phonons' Boltzmann equation with three-phonon, four-phonon and isotope scattering but none by spins, and wave-like tunnelling between branches, on forces from r²SCAN+U", "program": "The DFT code, phono3py 4.13 and FourPhonon 1.3, with our own scripts for the force constants", "known_error": "In our test of r²SCAN near 300 K on 44 crystals that are bonded in three dimensions, it lay typically 13% above single crystals' measured values and 50% above polycrystals', and one in ten was off by a factor of 2. None of those was a metal or a magnet, or held hydrogen."}, "notes": ["The conductivity is a mean over directions, for the perfect lattice as it is at 0 K, whether or not that survives to this temperature.", "The force constants were fitted to the forces in 32 randomly displaced supercells, with Born charges found by perturbation theory with PBEsol+U, on the crystal as relaxed in that, with a U of 3.9 eV on Mn.", "The forces are those of the ferromagnetic state that was calculated, at 0 K. Heat that the spins carry is left out, and so is their scattering of phonons. That scattering would lower the lattice's part, above all where the spins are disordered. In our test at 300 K, MnF₂, MnO and MnTe, and NiO and Fe₂O₃ with a U, came out at 0.7 to 1.4 times their measured conductivities, but Cr₂O₃ at 3.4 times.", "The strongest bonds set the cubic forces' share, which says little of a loosely held atom.", "The carriers' medians are weighted by the heat that each mode carries, and that of the free path needn't be the product of the other two. These medians follow whichever modes still carry the heat, so more scattering can raise them.", "Branches are counted from the lowest at each wavevector.", "The phonons' mesh has 343 wavevectors, and a listed mode's share of the heat is that of all its equivalent wavevectors together. The modes nearest Γ also stand for the longer waves that the mesh misses, so their shares, and those of the lowest frequencies, depend on the mesh.", "Tunnelling between branches is in the conductivity, and is left out of the shares of the heat and of the medians.", "The grains' walls are taken to scatter every phonon.", "The heat capacity and the diffusivity too are the vibrations' alone.", "Wavevectors q are in the reciprocal axes of the conventional cell.", "The remaining notes are on the crystal's structure and ground state.", "In our tests on oxides, the gap in r²SCAN with a U missed measured ones by 0.5 eV on average, and was about as often too wide as too narrow.", "r²SCAN+U can choose the wrong magnetic order, or give one to a crystal that really has none."], "values": {"conductivity_W_per_m_K": 6.3, "isotopically_pure_conductivity_W_per_m_K": 6.3, "conductivity_in_100_nm_grains_W_per_m_K": 3.9, "frequency_below_which_heat_is_carried_in_100_nm_grains_cm-1": {"50%": 104, "90%": 334}, "percent_of_heat_by_the_lowest_three_branches_in_100_nm_grains": 49, "lattice_thermal_diffusivity_mm2_per_s": 2.3, "isochoric_heat_capacity_MJ_per_m3_K": 2.79, "heat_carriers": {"median_free_path_nm": 67, "median_speed_km_per_s": 4.3, "median_lifetime_ps": 12, "percent_of_heat_capacity_that_carries_half_the_heat": 0.28}, "frequency_below_which_heat_is_carried_cm-1": {"50%": 70, "90%": 244}, "percent_of_heat_by_frequency_cm-1": {"0 to 50": 29, "50 to 100": 38, "100 to 150": 18, "150 to 200": 2, "200 to 250": 4, "250 to 300": 2, "300 to 350": 2, "350 to 400": 2, "over 400": 4}, "percent_of_heat_by_branch": {"1": 24, "2": 23, "3": 20, "4": 1, "5": 1, "6": 12, "7 to 66": 19}, "modes_that_carry_the_most_heat": [{"branch": 1, "at": "q = (1/7, 1/7, 1/7)", "equivalent_wavevectors": 8, "frequency_cm-1": 38, "speed_km_per_s": 4.4, "lifetime_ps": 49, "percent_of_heat": 11.7}, {"branch": 2, "at": "q = (1/7, 1/7, 1/7)", "equivalent_wavevectors": 8, "frequency_cm-1": 38, "speed_km_per_s": 4.4, "lifetime_ps": 49, "percent_of_heat": 11.7}, {"branch": 3, "at": "q = (1/7, 1/7, 1/7)", "equivalent_wavevectors": 8, "frequency_cm-1": 68, "speed_km_per_s": 7.9, "lifetime_ps": 13, "percent_of_heat": 10.1}, {"branch": 1, "at": "q = (2/7, 2/7, 0)", "equivalent_wavevectors": 12, "frequency_cm-1": 59, "speed_km_per_s": 3.8, "lifetime_ps": 36, "percent_of_heat": 7.7}, {"branch": 3, "at": "q = (2/7, 0, 0)", "equivalent_wavevectors": 6, "frequency_cm-1": 76, "speed_km_per_s": 7.6, "lifetime_ps": 14, "percent_of_heat": 7.2}, {"branch": 6, "at": "q = (3/7, 1/7, 1/7)", "equivalent_wavevectors": 24, "frequency_cm-1": 122, "speed_km_per_s": 6.3, "lifetime_ps": 6.0, "percent_of_heat": 6.2}, {"branch": 6, "at": "q = (2/7, 2/7, 0)", "equivalent_wavevectors": 12, "frequency_cm-1": 107, "speed_km_per_s": 7.0, "lifetime_ps": 6.0, "percent_of_heat": 4.2}, {"branch": 2, "at": "q = (3/7, 1/7, 1/7)", "equivalent_wavevectors": 24, "frequency_cm-1": 70, "speed_km_per_s": 3.7, "lifetime_ps": 11, "percent_of_heat": 3.9}], "heat_capacity_weighted_anharmonic_linewidth_percent_of_frequency": 2.4, "cubic_forces_at_classical_thermal_displacements_percent_of_harmonic": 13, "four_phonon_percent_of_heat_carrying_phonons_scattering": 14, "tunnelling_percent_of_conductivity": 10}, "structure": {"origin_choice": 2, "cell": {"a": 9.915}, "sites": [["Y", "16c", 0, 0, 0], ["Mn", "16d", 0.5, 0.5, 0.5], ["O", "8a", 0.125, 0.125, 0.125], ["O", "48f", 0.4218, 0.125, 0.125]], "relaxed_in": "r²SCAN+U (U = 1.7 eV on Mn)", "starting_structure": "a measured one from the Crystallography Open Database"}, "ground_state": {"method": "r²SCAN+U", "program": "dft", "energy_above_hull_meV_per_atom": 0, "magnetic_order": "ferromagnetic"}, "notes_on_the_results": {"notes": ["The conductivity would be 19% higher without four-phonon scattering, and unchanged in the relaxation-time approximation.", "Our own correction for the longest sound waves, which phono3py's mesh samples poorly, gives 20% of the conductivity.", "Tunnelling isn't calculated again for the mean values without four-phonon scattering, with one isotope of each element and in grains, but is held at 0.62 W/(m K).", "By the fitted force constants, the lowest optical mode at Γ is 75 cm⁻¹, with 99% of its kinetic energy on Y; and the lowest mode of the waves that double the cell, at L, is 77 cm⁻¹, moving the atoms mostly across the wavevector, with 99% of its kinetic energy on Y.", "A separate calculation of its harmonic spectrum, by frozen waves, found no imaginary mode at its own wavevectors."]}, "run_times": {"this_property": ["Drawing of randomly displaced supercells: 1 s on 4 vCPUs (Intel Xeon).", "r²SCAN+U single point, 36 runs (spin-polarised): from 25 s (66 atoms, 9 k-points) to 2.4 min (110 atoms, 16 k-points) on 16 vCPUs (AMD EPYC), summing to 37 min.", "PBEsol+U single point, 2 runs (22 atoms, spin-polarised): 13 s (4×4×4 k-mesh) and 17 s (6×6×6 k-mesh) on 4 vCPUs (AMD EPYC).", "PBEsol+U relaxation (22 atoms, 4×4×4 k-mesh, spin-polarised, 5 steps): 18 s on 4 vCPUs (AMD EPYC).", "PBEsol+U single point with band energies (22 atoms, 6×6×6 k-mesh, bands at 20 k-points, spin-polarised): 10 s on 16 vCPUs (AMD EPYC).", "PBEsol+U single point with band energies (22 atoms, 6×6×6 k-mesh, bands at 5 k-points, spin-polarised): 18 s on 4 vCPUs (AMD EPYC).", "PBEsol+U DFPT permittivity and Born charges with their ground state (22 atoms, 5×5×5 k-mesh, 6×6×6 k-mesh for the field's response in a reduced basis, spin-polarised): 2.4 min on 16 vCPUs (AMD EPYC).", "phono3py and FourPhonon, phonon Boltzmann transport with three-phonon scattering and randomly sampled four-phonon processes, after a fit of force constants to given forces (22 atoms, 343 three-phonon q-points): 75 s on 16 vCPUs (AMD EPYC).", "Together these used 11 vCPU-hours."]}}